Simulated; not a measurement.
{"formula": "Sc2Au3In", "space_group": "P-3m1", "property": "optical response and colour of a metal", "method": {"name": "r²SCAN", "program": "dft", "known_error": "In our tests on 21 metals, its reflectance near 633 nm missed the measured one by 4 percentage points in the median, but by 19 to 28 in copper, TiN and AuAl₂, and in an earlier test by 38 in VN."}, "notes": ["The spectrum is that of independent particles, without local fields or spin–orbit coupling. The free electrons' damping isn't calculated, but taken as 0.1 eV. The transitions between bands are smeared by 0.1 eV, and their lifetimes, which would smooth peaks and dips, are left out.", "A reflectance is a flat surface's at normal incidence, and the colour is that of its mirror reflection in daylight. They and ε are means over polarisations. The film is free-standing and has that mean ε, and the sunlight is AM1.5G. The sphere is far smaller than the wavelength, and a value for a range is a mean over photon energy.", "r²SCAN puts the filled d bands of Au too high, so any transitions from them begin too low, in a true metal by some tenths of an eV.", "The lowest plasmon is taken as the first energy at which ε₁ rises through zero with an ε₂ under 2, or under 5 if that zero is sharp. The strongest peak of energy loss can lie far higher. Over 8 eV ε₁ often grazes zero, so the plasmon can be many eV wide, and another zero could have counted. Its energy hasn't been tested against measurement."], "values": {"unscreened_plasma_energy_of_free_electrons_eV": 3.61, "least_unscreened_plasma_energy_over_polarisations_eV": 3.09, "polarisation_of_plasmon_and_onset": "across c", "lowest_plasmon_eV": 11.9, "interband_onset_eV": null, "reflectance_percent": {"450 nm": 46, "550 nm": 48, "633 nm": 56, "650 nm": 58}, "permittivity_at_633_nm": {"ε1": -4.9, "ε2": 12}, "interband_ε2": {"0.5 eV": 105, "0.75 eV": 53, "1 eV": 33, "1.25 eV": 27, "1.5 eV": 23, "2 eV": 12, "3 eV": 11, "5 eV": 9.6}, "plasmonic_quality_−ε1/ε2_at_633_nm": 0.4, "colour_CIELAB": {"L*": 75, "a*": 4, "b*": 3, "C*": 5}, "sunlight_absorbed_by_an_opaque_piece_percent": 39, "daylight_through_a_10_nm_film_percent": 34, "width_of_hyperbolic_range_eV": 0.0, "absorption_of_a_small_sphere_in_water_um2_per_um3": {"400 to 700 nm": 20, "700 to 1350 nm": 5.3}, "mean_interband_ε2_from_800_to_2500_nm": 42}, "structure": {"cell": {"a": 4.764, "c": 11.807}, "sites": [["Sc", "1a", 0, 0, 0], ["Sc", "1b", 0, 0, 0.5], ["Sc", "2d", "1/3", "2/3", 0.1781], ["Au", "2c", 0, 0, 0.2381], ["Au", "2d", "1/3", "2/3", 0.4223], ["Au", "2d", "1/3", "2/3", 0.9387], ["In", "2d", "1/3", "2/3", 0.6698]], "relaxed_in": "r²SCAN", "starting_structure": "a calculated one from the Alexandria database"}, "ground_state": {"method": "r²SCAN", "program": "dft", "energy_above_hull_meV_per_atom": 53, "magnetic_order": "none"}, "notes_on_the_results": {"notes": ["The free electrons' plasma energy is 3.61 eV (3.8 across c and 3.1 along c). The plasmon is given for light polarised across c, where the crystal conducts best. That polarisation's ε₁ first rises through zero at 2.56 eV, but with an ε₂ of 12 that is too damped to count as a plasmon. The lowest zero that is sharp, or has little loss, is the plasmon at 11.90 eV.", "Up to 8 eV, the mean ε₂ of the transitions between bands has a local peak of 9.6 at 5.0 eV. For light polarised across c, the ε₂ of the transitions between bands is already over 1 at 0.3 eV, the lowest energy that is looked at, so no onset is given. A clear window, in which it stays under 1 just above the plasmon, is looked for only where the plasmon lies under 5 eV.", "The absorption of a small sphere of it in water has no strong, clear peak between 0.5 and 5 eV, but rises to 48 μm² per μm³ by 5 eV. The sphere's plasmon needs ε₁ near −3.5 and a small ε₂.", "From 2.86 eV to 3.16 eV, ε₁ is negative for one polarisation and positive for another, and that is the widest of several such stretches. But to count as hyperbolic it has to be larger in size than ε₂ in both, and no such range is 0.05 eV wide. Within that stretch it comes nearest at 3.00 eV, where ε is 0.53 + 11i across c and −2.0 + 12i along c."]}, "run_times": {"this_property": ["r²SCAN single point with independent-particle optics (12 atoms, 243 k-points, 181 bands, k·p interpolation between the k-points): 1.9 min on 4 vCPUs (AMD EPYC)."]}}